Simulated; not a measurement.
{"formula": "K3Ta2AsS11", "space_group": "Cc", "property": "relaxed structure and ground state", "method": {"name": "AM05", "program": "VASP 6.6.1", "in_general": "The crystal is relaxed with density functional theory in VASP, a plane-wave PAW code, using AM05, a GGA functional, with spin. DFT starts from a learned potential's guess (PET-MAD or PET-OMat) where that lies near the starting structure, and from the starting structure too where the guess goes far. A few collinear magnetic orders are tried wherever a moment survives, and the relaxation keeps the starting symmetry unless such an order lowers it. All this is at 0 K, for perfectly ordered crystals, without zero-point energy, spin–orbit coupling, a Hubbard U or long-range dispersion forces. VASP gives the energies, forces and stresses, and our own optimiser moves the atoms and the cell, with the stress corrected for the finite cutoff."}, "structure": {"cell": {"a": 14.416, "b": 12.906, "c": 9.566, "beta": 98.43}, "sites": [["K", "4a", 0, 0.0663, 0], ["K", "4a", 0.1203, 0.4093, 0.759], ["K", "4a", 0.2464, 0.0677, 0.6497], ["Ta", "4a", 0.202, 0.23, 0.2781], ["Ta", "4a", 0.3895, 0.2961, 0.0973], ["As", "4a", 0.4645, 0.1587, 0.8329], ["S", "4a", 0.0366, 0.1626, 0.685], ["S", "4a", 0.1014, 0.3005, 0.0738], ["S", "4a", 0.1178, 0.3444, 0.4256], ["S", "4a", 0.1366, 0.0806, 0.3299], ["S", "4a", 0.2118, 0.2077, 0.0257], ["S", "4a", 0.3008, 0.4552, 0.0397], ["S", "4a", 0.3051, 0.4046, 0.2459], ["S", "4a", 0.3291, 0.2545, 0.4765], ["S", "4a", 0.369, 0.1734, 0.3067], ["S", "4a", 0.4045, 0.3171, 0.8455], ["S", "4a", 0.4046, 0.1087, 0.0315]], "relaxed_in": "AM05", "starting_structure": "a measured one from the Crystallography Open Database", "before_relaxation": {"space_group": "Cc", "cell": {"a": 14.257, "b": 12.415, "c": 9.451, "beta": 100.12}, "sites": [["K", "4a", 0, 0.0671, 0], ["K", "4a", 0.1236, 0.4172, 0.7559], ["K", "4a", 0.2477, 0.0752, 0.6657], ["Ta", "4a", 0.2015, 0.2287, 0.2781], ["Ta", "4a", 0.3895, 0.2894, 0.094], ["As", "4a", 0.4659, 0.1484, 0.8279], ["S", "4a", 0.0386, 0.1686, 0.6828], ["S", "4a", 0.0967, 0.3052, 0.0686], ["S", "4a", 0.1202, 0.3489, 0.4289], ["S", "4a", 0.1321, 0.0787, 0.3321], ["S", "4a", 0.2045, 0.2043, 0.0201], ["S", "4a", 0.3028, 0.4581, 0.035], ["S", "4a", 0.3089, 0.4073, 0.2439], ["S", "4a", 0.336, 0.2475, 0.4804], ["S", "4a", 0.3691, 0.1612, 0.3073], ["S", "4a", 0.3999, 0.3108, 0.8359], ["S", "4a", 0.4057, 0.0947, 0.0237]]}}, "values": {"volume_Å3_per_atom": 25.89, "density_g_per_cm3": 3.42, "band_gap_eV": 1.83, "least_direct_gap_eV": 1.91, "magnetic_order": "none"}, "measured": ["Measured at 100 K: a = 14.257 Å, b = 12.415 Å, c = 9.451 Å and β = 100.12° (Bera et al., Journal of the American Chemical Society, 2008; COD 4101693). The relaxed volume is 6.9% larger. In the measured cell, the relaxed fractional coordinates put every atom within 0.19 Å of its measured place. One K atom's nearest As in the measured crystal lies at 3.78 Å, and in the relaxed one those two lie 4.05 Å apart. Either the calculation or the measurement may be at fault, since published coordinates are often much less sure than the cell."], "notes_on_the_results": {"notes": ["Relaxed K₃Ta₂AsS₁₁: space group Cc, 34 atoms in the primitive cell, 25.89 Å³ per atom, 3.42 g/cm³", "Neighbours: K1 has 10 S at 3.28 to 3.72 Å [2 more S at 4.05 to 4.15 Å]. K2 has 10 S at 3.29 to 3.98 Å and 1 As at 4.05 Å [2 more S at 4.14 to 4.23 Å]. K3 has 7 S at 3.15 to 3.78 Å and 1 As at 3.57 Å [2 more S at 4.05 to 4.12 Å]. Ta1 has 7 S at 2.23 to 2.74 Å [distorted TaS₇ pentagonal bipyramid]. Ta2 has 7 S at 2.23 to 2.80 Å [distorted TaS₇ pentagonal bipyramid]. As has 3 S (1 at 2.23, 1 at 2.26 and 1 at 2.29 Å) and 2 K at 3.57 and 4.05 Å. S1 and S4 have 1 Ta at 2.23 Å and 4 K at 3.15 to 3.47 Å. S2 and S8 have 1 S at 2.08 to 2.10 Å, 1 Ta at 2.43 to 2.46 Å (S–S–Ta 65 to 66°) and 2 K at 3.25 to 3.39 Å. S3 and S11 have 1 As at 2.26 to 2.29 Å, 1 Ta at 2.48 to 2.52 Å (As–S–Ta 90 to 107°) and 2 K at 3.29 to 3.56 Å. S5 has 1 S at 2.10 Å, 2 Ta at 2.46 and 2.80 Å and 3 K (1 at 3.53, 1 at 3.75 and 1 at 3.76 Å). S6 has 1 S at 2.07 Å, 1 Ta at 2.44 Å (S–S–Ta 65°) and 3 K (1 at 3.28, 1 at 3.51 and 1 at 3.98 Å). S7 has 1 S at 2.07 Å, 2 Ta at 2.44 and 2.74 Å and 2 K at 3.46 and 3.60 Å. S9 has 1 S at 2.08 Å, 2 Ta at 2.49 and 2.61 Å and 2 K at 3.78 and 3.87 Å. S10 has 1 As at 2.23 Å, 1 Ta at 2.46 Å (As–S–Ta 92°) and 1 K at 3.72 Å. The shortest Ta–Ta distance is 3.52 Å and K–Ta 4.00 Å.", "Elemental S couldn't be calculated in AM05, so there is no formation energy.", "Magnetism: no moments survive from a start with parallel spins.", "Band gap (AM05): 1.83 eV, indirect, from the zone-boundary point k = (1, 0, 0) to a point near k = (0.86, 0, −0.58). At their nearest, the two edges' k-points lie 0.28 Å⁻¹ apart. The least direct gap is 1.91 eV, at a point near k = (0.73, 0, 0.39). Here k is in the reciprocal axes of the conventional cell."]}, "run_times": {"this_calculation": ["The learned potential PET-MAD, first guess at the structure, which DFT may not use (34 atoms): 16 s on 4 vCPUs (AMD EPYC).", "VASP, AM05 single point, 2 runs (34 atoms): 2.8 min (9 k-points, spin-polarised, light settings) and 4.3 min (24 k-points) on 32 vCPUs (AMD EPYC).", "The learned potential PET-OMat, finite-difference Hessian to precondition DFT's relaxation (34 atoms): 25 s on 4 vCPUs (AMD EPYC).", "VASP, AM05 relaxation (34 atoms, 9 k-points, 5 steps): 10 min on 32 vCPUs (AMD EPYC).", "VASP, AM05 single point with band energies (34 atoms, 12 k-points, bands at 143 k-points): 21 min on 32 vCPUs (AMD EPYC).", "Together these used 20 vCPU-hours."]}}